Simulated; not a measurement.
{"material": "amorphous Bi₅₄La₂₆Hf₂₀ oxide", "family": "optical oxide films and glasses", "design": {"base": "Bi", "second": "Hf", "second_percent": 20, "third": "La", "third_percent": 26, "fourth": null, "fourth_percent": 0}, "nominal_atomic_percent": {"Bi": 20.77, "Hf": 7.69, "La": 10.0, "O": 61.54}, "method": "One cell of this glass, which learned potentials quenched from the melt and DFT then relaxed. One cell's values scatter about the glass's. Springs kept the hot anions from pairing. So fast a quench leaves more disorder than a real glass has, and the composition may really crystallise or unmix. VASP then calculated the cells in r²SCAN+rVV10 at one k-point, without spin. A cell counts as relaxed if no force is over 0.15 eV/Å. A learned potential proposes how the ions follow a strain or a field, and directions in which it slides are pinned. That can leave one cell's modulus a fifth too high. The moduli are Voigt's averages, an upper bound. Neighbours are counted within 1.32 times the cation's usual distance to its three nearest anions, and their means are over the cations. The mean bond length averages each kind of bond's median. The formation energy is from the elements' crystals and molecules, whose runs had their own cutoff and k-meshes, with no correction. ε∞ and the Born charges are plain r²SCAN's. ε∞ and the Born charges are from our DFT code, by perturbation theory on a 3×3×3 mesh, and the ions' part of κ from its r²SCAN+rVV10 forces at one k-point. For the charges and the ions' part, our DFT code first relaxed each cell's atoms and volume again, in r²SCAN+rVV10. ε∞, the other values and any relaxed structure shown are of the cells as VASP had relaxed them. The spectrum is VASP's r²SCAN+U, with a U of 3 eV on La's 4f shell, in Dudarev's form. It is of independent electrons on a 2×2×2 mesh, with the empty bands raised by HSE06's shift from r²SCAN+U's levels. Tauc's line is fitted where α is 30,000 to 200,000 per cm, and no gap is given where it ends well below the cells' lowest transitions. The index is at 633 nm, from our DFT code's ε∞, with that spectrum's dispersion.", "check_against_measurements": {"summary": "Against measurements on dense films and bulk glasses of oxides and oxynitrides, this method's mean error, and its root-mean-square error in a change, were: density 1% low and 5% (45 cases); Young's modulus 18% low and 21% (29 cases); index 1% high and 3% (34 cases); dielectric constant κ 3% low and 37% (76 cases); Tauc gap 13% low and 23% (31 cases, and 1 with no value). Over amorphous materials of all sorts, they were 1% high and 2% for 50 bond lengths, and 1% high and 13% for 53 coordination numbers. No formation energy or thermal conductivity was compared. Those cases had ε∞, the Born charges and the forces from VASP, so the index and κ with our DFT code's haven't been compared with measurements. Those cases had no U on La, so the Tauc gap and the index with it haven't been compared with measurements.", "properties": {"density": {"bar": "met", "least_change_taken_as_resolved": "12%"}, "Young's modulus": {"bar": "missed, with an error in a change of 21% (23% among films), against a bar of 11% and 64% for predicting no change", "least_change_taken_as_resolved": "26%"}, "refractive index": {"bar": "missed, with an error in a change of 4.1% among films, against a bar of 3.5% and 19% for predicting no change", "least_change_taken_as_resolved": "7%"}, "dielectric constant κ": {"bar": "missed, with an error in a change of 37% (45% among films), against a bar of 15% and 90% for predicting no change", "least_change_taken_as_resolved": "57%"}, "Tauc gap": {"bar": "missed, with an error in a change of 23%, against a bar of 9% and 39% for predicting no change", "least_change_taken_as_resolved": "26%"}, "mean bond length": {"bar": "missed, with an error in a change of 2.7% among films, against a bar of 2% and 22% for predicting no change", "least_change_taken_as_resolved": "4%"}, "mean coordination number": {"bar": "missed, with an error in a change of 13% (15% among films), against a bar of 10% and 69% for predicting no change", "least_change_taken_as_resolved": "17%"}}}, "atoms_in_the_cell": {"Bi": 20, "Hf": 8, "La": 10, "O": 61}, "density_g_per_cm3": 7.76, "youngs_modulus_gpa": 59.7, "mean_coordination": 5.605, "mean_bond_length_angstrom": 2.3, "formation_energy_ev_per_atom": -2.483, "static_dielectric_constant": 23.786, "refractive_index": 2.218, "tauc_gap_ev": 3.483, "bulk_modulus_gpa": 48.215, "shear_modulus_gpa": 23.075, "electronic_dielectric_constant": 4.645, "hse06_gap_between_levels_at_gamma_ev": 3.169, "failures": [], "structure_from_the_learned_potential": {"cubic_cell_side_angstrom": 12.004, "positions_angstrom": {"Bi": [[3.24, 11.151, 3.903], [5.14, 8.335, 3.17], [1.132, 7.937, 2.3], [6.294, 10.98, 1.646], [3.278, 11.721, 7.369], [7.437, 6.812, 7.928], [10.722, 3.571, 3.087], [0.136, 0.874, 9.415], [6.955, 1.125, 9.554], [4.103, 4.074, 9.486], [7.024, 5.672, 4.574], [0.339, 9.595, 5.563], [9.323, 0.192, 3.005], [5.828, 8.007, 11.059], [0.627, 0.79, 1.45], [9.371, 10.654, 7.48], [10.547, 6.78, 6.321], [7.413, 2.773, 1.55], [4.093, 2.651, 4.261], [7.996, 6.13, 1.228]], "Hf": [[2.053, 7.006, 11.141], [9.975, 2.842, 11.268], [6.87, 3.593, 7.071], [6.04, 10.049, 8.229], [7.317, 4.575, 10.37], [4.221, 1.616, 0.422], [7.85, 9.008, 4.865], [0.546, 9.089, 9.083]], "La": [[10.487, 6.148, 9.846], [0.79, 1.621, 5.094], [6.638, 0.41, 5.494], [3.184, 10.323, 11.378], [4.217, 5.266, 1.407], [1.309, 4.039, 7.82], [9.954, 3.003, 7.256], [1.887, 5.448, 4.646], [3.489, 7.635, 7.644], [1.34, 3.58, 11.633]], "O": [[5.555, 11.348, 3.551], [8.09, 4.565, 2.652], [10.1, 1.94, 9.441], [9.466, 8.872, 6.241], [9.067, 4.838, 11.651], [10.556, 1.604, 4.023], [6.016, 5.469, 7.069], [1.969, 8.756, 0.574], [1.268, 9.654, 3.58], [11.201, 4.934, 7.828], [0.504, 2.808, 2.097], [11.152, 7.716, 8.146], [5.525, 5.486, 9.925], [7.682, 1.41, 3.332], [5.164, 9.875, 10.175], [2.192, 0.844, 3.22], [5.786, 7.973, 8.507], [2.426, 5.852, 6.749], [6.146, 3.053, 9.028], [3.866, 4.671, 3.677], [4.042, 7.117, 11.674], [11.881, 3.96, 4.846], [6.146, 7.817, 5.106], [2.893, 7.118, 3.051], [11.635, 1.581, 11.61], [4.165, 0.328, 5.569], [7.97, 6.594, 10.013], [2.424, 3.124, 5.677], [5.319, 9.219, 0.969], [3.835, 3.53, 11.511], [6.013, 6.593, 2.393], [2.247, 1.244, 0.227], [5.579, 0.036, 8.071], [1.635, 2.492, 9.526], [8.601, 7.074, 4.468], [7.963, 10.018, 8.894], [11.155, 10.496, 8.57], [7.208, 9.275, 2.946], [4.175, 9.862, 7.211], [9.583, 2.312, 1.268], [7.863, 1.77, 7.164], [4.285, 11.721, 1.158], [0.163, 7.662, 10.599], [8.347, 4.31, 5.862], [8.343, 4.439, 8.575], [5.736, 2.82, 5.64], [4.949, 2.728, 1.882], [0.213, 7.393, 5.117], [1.485, 8.994, 7.255], [1.75, 11.358, 5.717], [7.895, 2.661, 11.02], [1.85, 5.691, 0.684], [8.699, 11.056, 4.622], [11.368, 4.211, 10.746], [2.543, 8.363, 9.639], [6.932, 10.125, 6.357], [0.045, 1.881, 7.251], [5.369, 1.067, 10.965], [6.516, 4.958, 0.344], [2.194, 5.405, 9.857], [1.39, 10.773, 10.005]]}}, "structure_relaxed_by_dft": {"cubic_cell_side_angstrom": 11.949, "positions_angstrom": {"Bi": [[3.215, 11.107, 3.822], [5.124, 8.314, 3.156], [1.042, 7.94, 2.325], [6.277, 10.92, 1.641], [3.224, 11.633, 7.299], [7.392, 6.707, 7.877], [10.675, 3.616, 3.004], [0.163, 0.825, 9.368], [6.978, 1.071, 9.522], [4.079, 4.089, 9.415], [6.976, 5.622, 4.532], [0.287, 9.607, 5.554], [9.329, 0.208, 2.974], [5.81, 7.961, 10.976], [0.635, 0.754, 1.427], [9.3, 10.646, 7.399], [10.528, 6.727, 6.235], [7.367, 2.769, 1.52], [4.084, 2.64, 4.214], [8.009, 6.136, 1.291]], "Hf": [[2.013, 6.986, 11.132], [9.944, 2.798, 11.204], [6.781, 3.553, 7.083], [6.008, 10.019, 8.182], [7.281, 4.55, 10.363], [4.215, 1.588, 0.438], [7.855, 8.946, 4.805], [0.527, 9.046, 9.047]], "La": [[10.435, 6.108, 9.788], [0.777, 1.659, 5.032], [6.597, 0.379, 5.444], [3.17, 10.29, 11.365], [4.23, 5.236, 1.368], [1.28, 4.035, 7.791], [9.878, 2.97, 7.203], [1.919, 5.443, 4.607], [3.479, 7.599, 7.647], [1.352, 3.537, 11.562]], "O": [[5.55, 11.119, 3.602], [8.089, 4.536, 2.7], [9.992, 1.88, 9.391], [9.427, 8.802, 6.214], [9.063, 4.791, 11.612], [10.445, 1.695, 4.053], [5.871, 5.397, 7.132], [1.916, 8.72, 0.577], [1.116, 9.73, 3.495], [11.111, 4.915, 7.748], [0.517, 2.793, 2.052], [11.138, 7.665, 8.087], [5.501, 5.499, 9.951], [7.584, 1.317, 3.259], [5.107, 9.837, 10.116], [2.175, 0.892, 3.16], [5.785, 7.942, 8.516], [2.428, 5.832, 6.735], [6.102, 3.025, 9.062], [3.927, 4.688, 3.655], [4.005, 7.091, 11.627], [11.839, 4.032, 4.788], [6.157, 7.777, 5.111], [2.835, 7.169, 3.091], [11.596, 1.542, 11.528], [4.12, 0.36, 5.503], [7.948, 6.562, 9.982], [2.426, 3.134, 5.617], [5.239, 9.191, 0.959], [3.843, 3.473, 11.446], [6.03, 6.551, 2.376], [2.251, 1.176, 0.168], [5.525, 0.046, 8.054], [1.719, 2.445, 9.45], [8.596, 7.026, 4.343], [7.909, 10.124, 8.907], [11.112, 10.465, 8.485], [7.236, 9.183, 2.862], [4.207, 9.796, 7.078], [9.581, 2.277, 1.282], [7.783, 1.74, 7.179], [4.21, 11.686, 1.322], [0.114, 7.633, 10.584], [8.257, 4.324, 5.898], [8.277, 4.423, 8.551], [5.722, 2.785, 5.603], [4.967, 2.737, 1.863], [0.261, 7.41, 5.048], [1.507, 9.035, 7.234], [1.702, 11.353, 5.651], [7.856, 2.624, 11.022], [1.843, 5.638, 0.706], [8.696, 10.983, 4.597], [11.344, 4.141, 10.614], [2.493, 8.332, 9.62], [6.966, 10.07, 6.345], [0.043, 1.914, 7.184], [5.456, 0.928, 11.067], [6.532, 4.925, 0.386], [2.176, 5.386, 9.82], [1.347, 10.736, 10.004]]}}, "run_times": ["r²SCAN response to a field in our DFT code, 8 runs (96 to 104 atoms): 43 to 55 s each on one H100.", "r²SCAN+rVV10 relaxation in our DFT code, 4 runs (96 to 104 atoms): 111 to 319 s each on 8 vCPUs (AMD EPYC, Intel Xeon).", "r²SCAN+rVV10 force constants in our DFT code, along moves proposed by the learned potential PET-MAD-S 1.6, 4 runs (96 to 104 atoms): 187 to 635 s each on 8 vCPUs (AMD EPYC, Intel Xeon)."]}